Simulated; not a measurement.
{"formula": "MnFe4IrSi2", "space_group": "P-4m2", "property": "magnetic ground state among collinear orders", "method": {"name": "r²SCAN", "program": "dft", "known_error": "On metals of V to Ni other than oxides and halides in our tests, it told rightly whether a magnet has a net moment or is an antiferromagnet in 82 of 96, made strong magnets' net moments 14% too large on average, and gave moments to 13 of 22 that have no magnetic order. Its competing phases and elements may have used any of our builds. Put on one zero, their energies agreed within 0.13 meV per atom in nine of ten, but about one magnetic run in fifty ended in another state."}, "notes": ["The moments are spins alone, and a site's is that within a sphere whose radius is about 0.4 of its atom's shortest bond.", "A label such as Fe1 counts that element's sites, in the structure's order.", "The values with spin–orbit coupling rest on a further run, with no atom moved and the spins started along c. All the others leave it out.", "Moments that are too large can reverse the polarisation's sign, as they do in iron.", "r²SCAN puts the magnetic metals Cr, Fe and Co too low in energy beside many of their compounds, so one that has been made can seem unstable, most of all where that element is among its competing phases.", "In our tests r²SCAN made most magnetic metals' net moments too large, a few by over half. A weak moment can be several times too large, and even a large one may not be real."], "caution": "Some of these results are doubtful; see the notes after them.", "values": {"magnetic_order": "ferromagnetic", "kind_of_order_is_decided_in_this_method": true, "net_moment_μB_per_formula_unit": 12.13, "magnetisation_T": 1.49, "site_moments_μB": {"Mn": 2.65, "Fe1": 2.08, "Fe2": 2.29, "Fe3": 2.76, "Ir": 0.14, "Si": -0.08}, "spin_polarisation_at_fermi_level_percent": -8, "with_spin_orbit": {"sizes_of_spin_moments_μB": {"Mn": 2.6, "Fe": {"from": 2.05, "to": 2.74}}, "net_spin_moment_μB_per_formula_unit": 12.01}, "without_it_on_the_same_k_points": {"sizes_of_spin_moments_μB": {"Mn": 2.6, "Fe": {"from": 2.04, "to": 2.75}}, "net_spin_moment_μB_per_formula_unit": 11.99}, "list_of_orders": [{"order": "parallel spins", "energy_meV_per_magnetic_atom": 0}, {"order": "spins opposed in none of the Fe3–Mn pairs at 2.45 Å, half of the Fe2–Fe3 pairs at 2.53 Å and half of the Fe2–Mn pairs at 2.82 Å", "energy_meV_per_magnetic_atom": 74}, {"order": "Fe opposed to Mn (spins opposed in all of the Fe3–Mn pairs at 2.45 Å, none of the Fe2–Fe3 pairs at 2.53 Å and all of the Fe2–Mn pairs at 2.82 Å) (1.7 μB on Mn)", "energy_meV_per_magnetic_atom": 96}]}, "structure": {"cell": {"a": 4.098, "c": 5.634}, "sites": [["Mn", "1a", 0, 0, 0], ["Fe", "1b", 0.5, 0.5, 0], ["Fe", "1d", 0, 0, 0.5], ["Fe", "2g", 0, 0.5, 0.2376], ["Ir", "1c", 0.5, 0.5, 0.5], ["Si", "2g", 0, 0.5, 0.7531]], "relaxed_in": "r²SCAN", "starting_structure": "a calculated one from the Open Quantum Materials Database"}, "ground_state": {"method": "r²SCAN", "program": "dft", "energy_above_hull_meV_per_atom": 100}, "notes_on_the_results": {"notes": ["By their coarse meshes of k-points, the list's energies can be several meV off.", "The polarisation is averaged over about 0.1 eV, and is negative since it favours the minority spin.", "This is the lowest state found from 21 collinear starts. The list's distances and energies, per Mn or Fe atom, are from rougher runs with fewer k-points, on the structure relaxed from parallel spins. With the two compared states relaxed and with the full k-points, the best other state lies 66 meV per Mn or Fe atom higher. The list leaves out further states, from +99 up."]}}